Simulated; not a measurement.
{"formula": "Ca2Pt8P", "space_group": "Amm2", "property": "orbital make-up of the electronic states", "method": {"name": "r²SCAN, with Löwdin's projections of the states", "program": "our DFT code", "known_error": "In our tests on 61 crystals, our DFT code and VASP agreed within 0.05 eV on a centre and 1 point on a share nine times in ten, but another choice of orbitals often changes a share by 10 to 60% of itself, and typically moves a centre by 0.1 eV, or by 0.3 for an early metal's d and 0.7 for a metal's p."}, "notes": ["Our DFT code projects the states on free atoms' orbitals, made orthogonal by Löwdin's method, and our own script averages over energy, so counts and shares are approximate.", "A shell's centre is the mean energy of the middle 80% of its filled states, over all its element's atoms, and its marks are the means around their 10% and 90% points. Its count includes its share of the bonds, so a formally empty shell has one too.", "Energies are from the Fermi level, and states are counted down to −12 eV, or −17 for P 3p. A shell may have gaps between its marks, so its centre is a mean and needn't be a level. Weight in a distant band can pull a mark far out, and the centre too.", "Densities of states are of both spins, and are converged to about 5%, except beside narrow peaks and in dips. Those at the Fermi level are averaged over about 0.1 eV, so beside a steep edge they take in its tail.", "The rest of the states lies in shells that aren't named, such as most elements' outer s, or in no orbital, as between the atoms. Most metals' empty p shells aren't projected on, so their neighbours' counts and shares take in part of that weight.", "The empty d shell of Ca is projected on for the shares, and not for the counts.", "The d shell of Ca is wide enough to take in part of the neighbours' states, so its weight at the Fermi level can be too high.", "These states are calculated without spin–orbit coupling, which would split Pt 5d."], "values": {"filled_shells": {"Pt 5d": {"electrons_per_atom": 9.0, "centre_eV": -3.31, "lower_mark_eV": -5.7, "upper_mark_eV": -1.1}, "P 3p": {"electrons_per_atom": 3.5, "centre_eV": -5.65, "lower_mark_eV": -7.7, "upper_mark_eV": -1.4}}, "states_at_the_fermi_level_per_eV_per_atom": 0.39, "mean_states_per_eV_per_atom_in_ranges_from_the_fermi_level": {"−1.5 to 0 eV": 0.83, "−0.3 to 0 eV": 0.42, "0 to 0.3 eV": 0.4, "0 to 1.5 eV": 0.39}, "shares_at_the_fermi_level_percent": {"Pt 5d": 73, "P 3p": 5, "Ca 3d": 4, "the rest": 18}, "states_at_the_fermi_level_per_eV_per_atom_of_its_element": {"Ca 3d": 0.093, "Pt 5d": 0.4, "P 3p": 0.21}}, "structure": {"cell": {"a": 4.245, "b": 17.352, "c": 5.377}, "sites": [["Ca", "4d", 0, 0.1219, 0], ["Pt", "2a", 0, 0, 0.4884], ["Pt", "2b", 0.5, 0, 0.8659], ["Pt", "4d", 0, 0.2007, 0.5015], ["Pt", "4e", 0.5, 0.1095, 0.4965], ["Pt", "4e", 0.5, 0.2479, 0.757], ["P", "2b", 0.5, 0, 0.2708]], "relaxed_in": "r²SCAN", "starting_structure": "a calculated one, made by putting other elements into a structure from the Materials Project or the Crystallography Open Database and relaxing it with the learned potential PET-OMat"}, "ground_state": {"method": "r²SCAN", "program": "our DFT code", "energy_above_hull_meV_per_atom": 0, "magnetic_order": "none"}, "notes_on_the_results": {"notes": ["Within 1.5 eV of the Fermi level the density of states, per eV and atom and averaged over about 0.1 eV, is highest (1.56) at the lower end of that range. Within 1.5 eV of the Fermi level it is lowest (0.36) at +0.85 eV."]}, "run_times": {"this_property": ["Our DFT code, r²SCAN single point with density of states, 2 runs (11 atoms, 441 k-points, 2,704-point k-mesh for the density of states): 74 s to 2.1 min each on 16 vCPUs.", "Of these, the runs added for the analysis of the shells (methods run: r²SCAN) used 33 vCPU-minutes.", "Of these, the runs added for the analysis of the Fermi level (methods run: r²SCAN) used 20 vCPU-minutes.", "A calculation may also rest on runs that weren't added for it."]}}